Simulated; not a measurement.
{"formula": "Cs2VW3O12", "space_group": "R-3m", "property": "magnetic ground state among collinear orders", "method": {"name": "r²SCAN+U (U = 1 eV on V and 3 eV on W)", "program": "dft", "known_error": "On oxides and halides with a U in our tests, it told rightly whether a magnet has a net moment or is an antiferromagnet in 158 of 184, missed measured ordered moments by 0.3 μB on average, and gave an order to 10 of 11 that really have none. Its competing phases and elements may have used any of our builds. Put on one zero, their energies agreed within 0.13 meV per atom in nine of ten, but about one magnetic run in fifty ended in another state."}, "notes": ["The moments are spins alone, and a site's is that within a sphere whose radius is about 0.4 of its atom's shortest bond.", "The values with spin–orbit coupling rest on a further run, with no atom moved and the spins started along c. All the others leave it out.", "A U can give moments to a compound with one d electron that really has none, as it does the metal SrVO₃, and VO₂, whose ions really pair."], "caution": "Some of these results are doubtful; see the notes after them.", "values": {"magnetic_order": "ferromagnetic", "kind_of_order_is_decided_in_this_method": false, "net_moment_μB_per_formula_unit": 1.0, "magnetisation_T": 0.043, "site_moments_μB": {"V": 0.77}, "with_spin_orbit": {"sizes_of_spin_moments_μB": {"V": 0.77}, "net_spin_moment_μB_per_formula_unit": 1.0}, "without_it_on_the_same_k_points": {"sizes_of_spin_moments_μB": {"V": 0.77}, "net_spin_moment_μB_per_formula_unit": 1.0}, "list_of_orders": [{"order": "parallel spins", "energy_meV_per_magnetic_atom": 0}, {"order": "spins opposed in 1/3 of the V–V pairs at 7.20 Å", "energy_meV_per_magnetic_atom": 0.1}, {"order": "spins opposed in 2/3 of the V–V pairs at 7.20 Å", "energy_meV_per_magnetic_atom": 0.3}, {"order": "spins opposed in all of the V–V pairs at 7.20 Å", "energy_meV_per_magnetic_atom": 0.7}]}, "structure": {"cell": {"a": 7.274, "c": 17.556}, "sites": [["Cs", "6c", 0, 0, 0.3705], ["V", "3a", 0, 0, 0], ["W", "9d", 0.5, 0, 0.5], ["O", "18h", 0.122, 0.878, 0.9349], ["O", "18h", 0.1234, 0.8766, 0.1894]], "relaxed_in": "r²SCAN+U (U = 1 eV on V and 3 eV on W)", "starting_structure": "a calculated one from the Alexandria database"}, "ground_state": {"method": "r²SCAN+U", "program": "dft", "energy_above_hull_meV_per_atom": 9}, "notes_on_the_results": {"notes": ["By their coarse meshes of k-points, the list's energies can be several meV off.", "The magnetic order is undecided, since the lowest states are too close to rank with confidence. One of them has opposed spins and no net moment, and the values are for another. The spins lie 7.2 Å or more apart and hardly couple, so they would be paramagnetic at all but the lowest temperatures.", "This is the lowest state found from five collinear starts. The list's distances and energies, per V, are from rougher runs with fewer k-points, on the structure relaxed from parallel spins. With the full k-points, and relaxed only where that promised a gain, the best other state lies 0.1 meV per V higher. The gap depends on the order: in r²SCAN+U and on the same k-points, another state, with opposed spins and no net moment, has a gap that is 0.12 eV wider. In the rougher runs, an opposed order at +0.7 meV per V has a gap in r²SCAN+U that is 0.24 eV wider than parallel spins'. The list leaves out the state without moments, which lies at +671.", "The electrons with a U may settle in several states, and this is the lowest that a search found in this cell. The orbitals with a U have less symmetry than the starting structure, and the atoms were free to follow. A run that starts from free atoms' orbitals, with high parallel spins, ends instead in a metal. That lies 15 meV per atom above the lowest state that a search of the orbitals finds, with both on a starting guess that a learned potential had relaxed and DFT hadn't."]}}